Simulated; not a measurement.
{"formula": "CoIrF6", "space_group": "R-3", "property": "lattice thermal conductivity", "of": {"temperature_K": 300}, "method": {"name": "the phonons' Boltzmann equation with three-phonon, four-phonon and isotope scattering but none by spins, and wave-like tunnelling between branches, on forces from r²SCAN+U", "program": "The DFT code, phono3py 4.13 and FourPhonon 1.3, with our own scripts for the force constants", "known_error": "Our test against measurement left out runs that failed such a check."}, "notes": ["Co and Ir are ordered here on sites with like surroundings, over which a real sample may mix them at random. The conductivity is the ordered model's. Scattering by disorder is left out, so the disordered alloy's may be several times lower, above all where it mixes unlike masses.", "Wavevectors q are in the reciprocal axes of the conventional cell.", "The values leave out spin–orbit coupling.", "The remaining notes are on the crystal's structure and ground state.", "With spin–orbit coupling a gap in r²SCAN+U is usually too narrow, so it needn't be nearer the real one than the gap without.", "The magnetic orders were compared without spin–orbit coupling, which is strong on Ir, and can change which is lowest.", "r²SCAN+U can choose the wrong magnetic order, or give one to a crystal that really has none."], "caution": "Some of these results are doubtful; see the notes after them.", "structure": {"cell": {"a": 5.02, "c": 13.694}, "sites": [["Co", "3a", 0, 0, 0], ["Ir", "3b", 0, 0, 0.5], ["F", "18f", -0.0098, 0.3477, 0.7512]], "relaxed_in": "r²SCAN+U (U = 2.3 eV on Co)", "starting_structure": "a calculated one from the Open Quantum Materials Database"}, "values": {"conductivity_W_per_m_K": null}, "ground_state": {"method": "r²SCAN+U", "program": "dft", "energy_above_hull_meV_per_atom": 0, "magnetic_order": "antiferromagnetic"}, "notes_on_the_results": {"notes": ["Those differ slightly, which adds to the error of any difference between the runs, and can by itself fail a check.", "The conductivity isn't settled, since the fitted force constants miss the cubic forces by 29.3%, where the limit is 25%. That is a failure of the fit, which in a magnet or a metal can come of the electrons changing their state as the atoms move.", "The solution itself came to 6.44 W/(m K), as a mean over directions. That and the figures below may be far off, and count as no values. The force constants were fitted to the forces in 84 randomly displaced supercells, with Born charges found by perturbation theory with PBEsol+U, on the crystal as relaxed in that, with a U of 3.32 eV on Co and 2.5 eV on Ir.", "By direction, the solution came to 5.57 W/(m K) in the plane of a and b, and 8.16 along c.", "The forces are those of the antiferromagnetic state that was calculated, at 0 K. Its spins or orbitals then have less symmetry than the crystal, so the fit averages the force constants over their domains, and misses the harmonic forces by 3.4%. Heat that the spins carry is left out, and so is their scattering of phonons. That scattering would lower the lattice's part, above all where the spins are disordered. In our test at 300 K, MnF₂, MnO and MnTe, and NiO and Fe₂O₃ with a U, came out at 0.7 to 1.4 times their measured conductivities, but Cr₂O₃ at 3.4 times.", "The heat capacity is 2.78 MJ/(m³ K). In displacements as large as classical thermal motion's, the cubic forces are 19% of the harmonic ones. The strongest bonds set that figure, which says little of a loosely held atom. Over all the modes, most of which carry little heat, the phonons' widths are on average 3.7% of their frequencies. Four-phonon collisions make 9% of the scattering of those that carry the heat.", "Half of the heat is carried by phonons below 57 cm⁻¹, and nine tenths below 167, in a spectrum that reaches 631. Half is carried by free paths of over 22 nm, in modes that hold 2.3% of the heat capacity. Half is carried by phonons that are faster than 2.7 km/s, and half by those that live longer than 7.5 ps. These medians follow whichever modes still carry the heat, so more scattering can raise them.", "By frequency, in steps of 50 cm⁻¹ from zero, the shares of the heat are 42, 42, 4, 4, 1 and 3%, with 4% above 300. By branch, counted from the lowest at each wavevector, the first 6 carry 32, 31, 22, 1, 1 and 3%, and the other 18 together 10%.", "These are the 8 modes with the largest shares of the heat on this mesh of 1,089 wavevectors, each with its number of equivalent wavevectors, its frequency, speed and lifetime, and their joint share: branch 2 at q = (1/11, 0, 0), ×6, 16 cm⁻¹, 3.3 km/s, 59 ps, 4.0%; branch 3 at q = (1/11, 0, 0), ×6, 25 cm⁻¹, 4.2 km/s, 24 ps, 2.7%; branch 1 at q = (1/11, 0, 0), ×6, 15 cm⁻¹, 2.6 km/s, 48 ps, 2.0%; branch 1 at q = (0, 1/11, 1/3), ×6, 18 cm⁻¹, 2.7 km/s, 40 ps, 1.9%; branch 3 at q = (1/11, 0, 1/3), ×6, 40 cm⁻¹, 3.8 km/s, 17 ps, 1.5%; branch 2 at q = (0, 1/11, 1/3), ×6, 19 cm⁻¹, 2.3 km/s, 48 ps, 1.5%; branch 3 at q = (0, 0, 1/3), ×2, 30 cm⁻¹, 3.7 km/s, 36 ps, 1.4%; branch 2 at q = (2/11, −1/11, 1/3), ×6, 30 cm⁻¹, 3.0 km/s, 27 ps, 1.2%. The modes nearest Γ also stand for the longer waves that the mesh misses, so their shares, and those of the lowest frequencies, depend on the mesh.", "It would be 9% higher without four-phonon scattering, the same with one isotope of each element, and 1% lower by relaxation times, which treat every collision as resisting the flow. Tunnelling between modes gives 6% of it, or 0.38 W/(m K), which is left out of the shares of the heat above. Our own correction for the longest sound waves, which phono3py's mesh samples poorly, gives 8% of the conductivity. In grains of 100 nm, whose walls scatter every phonon, it is 4.99 W/(m K), or 77% as much. That includes 0.38 W/(m K) of tunnelling, which was calculated again with the walls' scattering added to the modes' widths. Of the heat in those grains, tunnelling aside, half is carried below 65 cm⁻¹ and nine tenths below 215, and the lowest three branches carry 81%. With tunnelling, the conductivity within such a grain is 4.44 W/(m K) along a, 4.44 along b and 6.10 along c. Tunnelling isn't calculated again for the mean values without four-phonon scattering and with one isotope of each element, but is held at 0.38 W/(m K).", "By the fitted force constants, the lowest optical mode at Γ is 142 cm⁻¹, with 100% of its kinetic energy on F; and the lowest mode of the waves that double the cell, at q = (0, 1/2, 1), is 59 cm⁻¹, with 57% of its kinetic energy on Ir, 25% on F and 18% on Co. A mode can be low because its atoms are heavy, so these shares needn't show which atom is held most loosely.", "A separate calculation of its harmonic spectrum, by frozen waves, found no imaginary mode at its own wavevectors.", "The remaining notes are on the crystal's structure and ground state.", "In its magnetic order, a distortion strains the crystal by up to 1.2% and shifts atoms by up to 0.03 Å, which is averaged out in the structure that is given.", "The crystal has moments on Ir, which has no U, and in our tests on such compounds the gap in r²SCAN+U was typically a third of HSE06's."]}, "run_times": {"this_property": ["Drawing of randomly displaced supercells: 1 s on 4 vCPUs (AMD EPYC).", "r²SCAN+U single point, 86 runs (spin-polarised): from 35 s (48 atoms, 12 k-points) to 6.5 min (80 atoms, 12 k-points) on 16 vCPUs (AMD EPYC), summing to 3.5 h.", "r²SCAN+U single point, with its SCF unconverged (80 atoms, 12 k-points, spin-polarised): 14 min on 16 vCPUs (AMD EPYC).", "r²SCAN+U single point (80 atoms, 12 k-points, spin-polarised): 20 min on 32 vCPUs (AMD EPYC).", "r²SCAN+U single point (64 atoms, 12 k-points, spin-polarised): 32 min on 16 vCPUs (AMD EPYC).", "PBEsol+U single point, 4 runs (16 atoms, spin-polarised): from 8 s (24 k-points, light settings) to 12 s (54 k-points) on 4 vCPUs (AMD EPYC), summing to 41 s.", "PBEsol+U single point, 2 runs (16 atoms, spin-polarised): 15 s (192 k-points) and 15 s (200 k-points) on 16 vCPUs (AMD EPYC).", "PBEsol+U search for the lowest filling of the orbitals, 2 runs (16 atoms, 18 k-points, spin-polarised, light settings): 8 to 40 s each on 4 vCPUs (AMD EPYC).", "PBEsol+U relaxation (16 atoms, 90 k-points, spin-polarised, 8 steps): 12 s on 16 vCPUs (AMD EPYC).", "PBEsol+U single point with band energies, 2 runs (16 atoms, 200 k-points, spin-polarised): 16 s (bands at 74 k-points) and 30 s (bands at 304 k-points) on 16 vCPUs (AMD EPYC).", "PBEsol+U DFPT permittivity and Born charges with their ground state (16 atoms, 108 k-points, further k-points of its own for the field's response, spin-polarised): 3.2 min on 16 vCPUs (AMD EPYC).", "phono3py and FourPhonon, phonon Boltzmann transport with three-phonon scattering and randomly sampled four-phonon processes, after a fit of force constants to given forces (8 atoms, 1,089 three-phonon q-points): 2.8 min on 16 vCPUs (AMD EPYC).", "Together these used 81 vCPU-hours."]}}